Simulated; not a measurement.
{"formula": "AgCuCdSnSe4", "space_group": "I-4", "property": "point defect", "of": {"defect": "Cd vacancy"}, "method": {"name": "HSE06 supercell at one k-point, with the atoms held where r²SCAN+rVV10 left them after a search in PBEsol, and corrected for its size", "program": "VASP 6.6.1, with our DFT code for the band gap and the permittivities, and pydefect 0.10.1 for the correction", "known_error": "This sort of defect wasn't checked systematically, but donors' levels deeper than 0.1 eV were 0.3 eV from measured ones on average, and anion vacancies' 0.5 eV; those tests had no host whose gap r²SCAN closes."}, "notes": ["The values leave out spin–orbit coupling.", "The remaining notes are on the crystal's structure and ground state.", "r²SCAN+rVV10 puts Cu's and Ag's filled d levels too high, so such a compound's gap is typically 0.6 to 1.1 eV too narrow, and can close."], "caution": "Some of these results are doubtful; see the notes after them.", "values": {"host_band_gap_eV": 0.61}, "structure": {"cell": {"a": 5.824, "c": 12.162}, "sites": [["Ag", "2a", 0, 0, 0], ["Cu", "2c", 0, 0.5, 0.25], ["Cd", "2b", 0, 0, 0.5], ["Sn", "2d", 0, 0.5, 0.75], ["Se", "8g", 0.2362, 0.2599, 0.1341]], "relaxed_in": "r²SCAN+rVV10", "starting_structure": "a calculated one from the Open Quantum Materials Database"}, "ground_state": {"method": "r²SCAN+rVV10", "program": "our DFT code", "energy_above_hull_meV_per_atom": 24, "magnetic_order": "none"}, "notes_on_the_results": {"notes": ["Charges from +2 to −2 were calculated, in a supercell of 48 atoms whose images lie 11.0 Å apart. There, at one mean-value k-point, away from Γ, VASP relaxed 23 defect structures with PBEsol, and then, with r²SCAN+rVV10, the best at each charge that the defect held. A relaxation stops, often at its first step in the second functional, once it is predicted to gain under 4 meV more in the first or 8 meV in the second, and that gain is counted. One that runs out of steps may have up to 50 meV left. The size correction (after Kumagai and Oba) uses a static permittivity of 12.7 to 14.7 by axis, from our DFT code's perturbation theory with r²SCAN. That functional gives this crystal next to no gap, so the permittivity is a rough one, from a coarse k-mesh that avoids the points of high symmetry.", "VASP then ran HSE06 on four of the defect's structures and on the perfect cell, with the atoms held. Those are the states that were stable in r²SCAN or might become so, and the hybrid hasn't tested any other charge. The valence-band top is the perfect cell's highest level, moved by r²SCAN's step from its k-point to the true top, and the gap of 0.6 eV is HSE06's by our DFT code.", "A carrier is widely spread in the hybrid. In so small a cell its exchange with itself and the size correction then make its level too deep, so that isn't settled. In our tests such acceptors came out 0.15 to 0.35 eV deeper than measured.", "A charge of +1 isn't counted, since its last carriers are probably the band's own, which only so small a cell holds near the defect.", "As the Fermi level rises through the gap, the defect's charge seems to go from +1 to −1, then −2. (+1/−1) isn't settled: at a charge of 0, a further hole may well be held like the one before it, but this method can't show by how much. The charge of +1 may not be stable at all, since the state at a charge of 0 may lie lower. (−1/−2) isn't settled, and came out 0.44 eV above the valence-band top and 0.17 eV below the conduction-band bottom.", "Counting from the valence-band top, the study from r²SCAN+rVV10's energies, in the same gap, has (0/−1) at 0.12 eV; (−1/−2) at 0.22 eV. Not all of that study's levels are settled.", "At a charge of −2, its 4 nearest Se (at first 2.64 Å away) move about 0.3 Å inwards. At a charge of −1, with one unpaired electron and 44% of the atoms' spin on two Se and one Cu, its 4 nearest Se (at first 2.64 Å away) move about 0.3 Å inwards. At a charge of +1, with one unpaired electron and 55% of the atoms' spin on two Se and two Cu, its 4 nearest Se (at first 2.64 Å away) move by 0.3 to 0.7 Å inwards, and two Se have formed a bond of 2.48 Å.", "At a charge of +1 and −1 a carrier has a wide orbital, which in so small a cell gains up to 0.11 eV too much by exchange with itself, so it may be bound that much less.", "At a charge of 0 or above, the vacancy's holes can bond the anions around it in many ways. So further starting structures brought those anions together, or moved one towards the empty site. The most promising new structures, if any, were also relaxed in r²SCAN+rVV10, and count where it finds them clearly lower. A still lower one isn't ruled out. That near the conduction-band bottom, and at so high a charge, (−1/−2) may not lie in the gap at all, given the error of the correction for the cell's size.", "These further numbers aren't settled. By HSE06's own states, at +1, 0, −1 and −2, (0/−1) lies 0.11 eV inside the valence band, and (+1/−1) lies 0.05 eV above the valence-band top. The energy of so spread a hole depends on the cell. At its one k-point, the perfect crystal's highest filled level lies 0.21 eV below the valence-band top, and the hole gains up to 0.11 eV by exchange with itself.", "In r²SCAN+rVV10 the crystal's bands meet or nearly do, so its step to the valence-band top is rough."]}, "run_times": {"this_property": ["Our DFT code, r²SCAN single point, 2 runs (8 atoms): 13 s (4×4×4 k-mesh) and 39 s (432 k-points) on 4 vCPUs (AMD EPYC).", "Our DFT code, r²SCAN single point with band energies, 2 runs (8 atoms, 245 k-points): 19 s (bands at 150 k-points) and 34 s (bands at 542 k-points) on 16 vCPUs (AMD EPYC).", "Our DFT code, r²SCAN single point with band energies, 2 runs (8 atoms): 13 s (5×5×5 k-mesh, bands at 4 k-points) and 25 s (245 k-points, bands at 3 k-points) on 4 vCPUs (AMD EPYC).", "Our DFT code, HSE06 single point, 2 runs (8 atoms, 75 k-points): 51 to 62 s each on 16 vCPUs (AMD EPYC).", "Our DFT code, HSE06 single point with band energies (8 atoms, 75 k-points, bands at 3 k-points): 1.8 min on 16 vCPUs (AMD EPYC).", "Our DFT code, r²SCAN DFPT permittivity and Born charges with their ground state (8 atoms, 4×4×4 k-mesh): 3.4 min on 16 vCPUs (AMD EPYC).", "Our DFT code, r²SCAN DFPT Γ-point phonons with their ground state (8 atoms, 4×4×4 k-mesh): 12 min on 16 vCPUs (AMD EPYC).", "pydefect, finite-size charge corrections, 24 runs: 2 to 3 s each on 4 vCPUs (AMD EPYC), summing to 54 s.", "Its runs, timed or not, include those on the perfect crystal, and the semilocal search for the defect's structures."]}}